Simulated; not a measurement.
{"material": "Gd on AlGaSb₂(110)", "family": "semiconductors under one contact", "design": {"semiconductor": "AlGaSb2", "face": "(110)", "contact": "Gd"}, "name": "Gd on AlGaSb₂(110)", "semiconductor": "AlGaSb2", "semiconductor_face": "(110)", "contact": "Gd", "contact_structure": "hcp", "contact_space_group": "P6_3/mmc", "spin": "none, so any magnetic order is left out", "terminating_element": null, "segregated_element": null, "method": "Periodic cells of alternating semiconductor and contact, each with two interfaces and its own orientation of the contact, which takes the strain. The learned potential PET-MAD chose each cell's endings and arrangement. Our DFT code then relaxed all but the semiconductor's middle in r²SCAN (PAW, 480 eV). A barrier joins r²SCAN's Fermi level to the bulk's HSE06 band edges through the electrostatic potential in that middle, with spin–orbit coupling in the valence edge. It and the interface energy are means of the cell's two interfaces. The interface energy is against the bulk semiconductor and the strained contact, whose strain energy is the learned potential's, at the chemical potentials given, and against the pure element for any added atoms. A relaxation has settled once its forces are under 0.12 eV/Å and the next step promises under 0.03 eV, or once they are under 0.35 eV/Å and two steps have gained under 0.03 eV.", "check_against_measurements": {"summary": "The calculated electron barriers were compared with 84 published values, for cleanly laid metals and a few silicides on 16 semiconductors, and their difference between two semiconductors under one contact was 0.42 eV off (root mean square), or 0.38 eV without two partly finished cases. Diamond, SiC, GaN and ZnO were then set aside, as their barriers had been 0.6 to 1.2 eV off in separate checks of changing the contact, and on the other eleven it was 0.30 eV off, against 0.58 eV for predicting none, with barriers that were 0.16 eV too low on average, and nearly 0.4 eV on ZnS, ZnTe and CdTe. The difference between two contacts on one III–V crystal was worse than predicting none, and so was that between two nitrides or other such compounds on Si or Ge. On Ge, counting a later comparison, six of the seven contacts that were calculated under 0.35 eV measure 0.49 to 0.60. The ordered alloys, InAs, GaSb, AlSb, AlP, BP, BAs, BeTe, CdSe, the polar faces of CdS, compound contacts on any of these but Si and Ge, hole barriers, interface energies and the effect of changing the face are unchecked.", "properties": {"electron barrier": {"bar": "missed, with an error in a change of 0.42 eV, against a bar of 0.40 and 1.50 for predicting no change, once two partly finished cases are counted", "least_change_taken_as_resolved": "0.45 eV"}}, "failed": {"a barrier's change between two contacts on one III–V crystal": "an error in a change of 0.22 eV, against a bar of 0.40 and 0.17 for predicting no change", "a barrier's change between two nitrides or other such compounds on Si or Ge": "an error in a change of 0.36 eV, against a bar of 0.40 and 0.26 for predicting no change"}}, "notes": ["the 4f electrons of Gd are held in the core, as for a trivalent atom", "every interface is clean and at 0 K; the search lets the outer 3 to 4 Å of each crystal mix, which for a reactive metal can take up most or all of the contact, as that may be only 11 Å thick", "the search is short and can miss the lowest arrangement, and the barriers have no image lowering or band bending", "the k-mesh is shifted to leave out the zone's centre, so states at a band's very edge aren't sampled; a negative barrier means that the Fermi level lies in the band, and its size is rough", "VASP supplied the band edges' small steps from the k-mesh to the true extrema, and the spin–orbit shift", "the learned potential was given Y in place of Gd", "AlGaSb₂ is an ordered crystal, which stands for the alloy with equal parts", "a parent compound's calculated gap is 0.2 to 0.4 eV too narrow, so this crystal's is probably narrower than the real alloy's"], "caution": "Some of these results are doubtful; see the notes after them.", "electron_barrier_eV": 0.19, "hole_barrier_eV": 0.66, "hse06_band_gap_eV": 0.85, "interface_energy_J_per_m2": -2.31, "values_are": "means over the cells", "cells_without_a_result": 0, "barrier_standard_error_eV": 0.13, "barrier_standard_error_is": "from the difference between a cell's two interfaces", "chemical_potentials_against_the_elements_eV": {"Al": -0.33, "Ga": -0.33, "Sb": -0.17, "Gd": 0.0}, "cells": [{"contact_face": "(10-10)", "contact_strains_percent": [2.7, -6.0], "area_angstrom2": 80.4, "formula": "Al18Ga20Gd36Sb41", "electron_barrier_eV": 0.06, "hole_barrier_eV": 0.79, "interface_energy_J_per_m2": -2.33, "rough_electron_barriers_at_the_semiconductors_upper_and_lower_faces_from_the_field_in_its_middle_eV": [0.32, -0.2], "depth_of_the_deepest_atom_whose_bonding_differs_from_the_bulks_angstrom": 4.4, "k_mesh": [4, 4, 1], "largest_force_eV_per_angstrom": 0.115, "relaxation_settled": true, "thickest_mixed_layer_angstrom": 6.4, "contact_atoms": 36, "contact_atoms_over_3.6_angstrom_from_the_semiconductors": 4, "structure_from_the_learned_potential": {"lattice_angstrom": [[4.358, 6.152, 0.0], [-8.716, 6.152, 0.0], [0.98, -3.509, 42.053]], "species": ["Gd", "Gd", "Gd", "Gd", "Ga", "Sb", "Gd", "Gd", "Ga", "Sb", "Ga", "Gd", "Gd", "Gd", "Gd", "Gd", "Sb", "Sb", "Sb", "Gd", "Sb", "Sb", "Al", "Sb", "Al", "Al", "Ga", "Sb", "Sb", "Ga", "Ga", "Sb", "Sb", "Al", "Sb", "Al", "Sb", "Al", "Ga", "Sb", "Ga", "Sb", "Ga", "Sb", "Sb", "Al", "Sb", "Al", "Sb", "Al", "Ga", "Sb", "Ga", "Sb", "Ga", "Sb", "Sb", "Al", "Sb", "Al", "Sb", "Al", "Ga", "Sb", "Ga", "Sb", "Ga", "Sb", "Al", "Sb", "Sb", "Al", "Sb", "Al", "Ga", "Sb", "Sb", "Ga", "Sb", "Ga", "Gd", "Sb", "Gd", "Al", "Sb", "Al", "Al", "Gd", "Sb", "Gd", "Gd", "Sb", "Gd", "Gd", "Sb", "Sb", "Gd", "Gd", "Gd", "Ga", "Ga", "Gd", "Gd", "Gd", "Gd", "Gd", "Gd", "Gd", "Gd", "Gd", "Gd", "Gd", "Gd", "Gd", "Gd"], "cartesian_positions_angstrom": [[-6.266, 7.335, -17.793], [-0.118, 4.998, -15.895], [-3.418, 10.086, -17.32], [3.069, 6.615, -16.794], [-6.308, 9.705, -16.027], [-2.242, 7.28, -16.423], [-4.171, 4.753, -16.456], [-8.498, 8.061, -14.105], [-6.5, 5.888, -15.288], [-4.501, 11.07, -14.411], [-2.151, 2.946, -15.671], [-0.106, 8.049, -14.194], [-4.501, 7.947, -14.285], [1.74, 4.886, -12.669], [-2.047, 4.786, -12.86], [-6.507, 4.862, -12.422], [2.064, 7.91, -12.077], [-6.365, 7.958, -11.926], [-2.303, 7.878, -12.131], [-0.026, 1.45, -10.186], [-0.068, 4.718, -9.984], [-4.399, 4.824, -10.058], [2.284, 3.289, -9.667], [-4.203, 10.76, -9.881], [-2.41, 3.18, -9.76], [-2.02, 9.098, -9.799], [-0.025, 6.088, -7.673], [-6.502, 7.697, -7.616], [2.16, 7.66, -7.636], [-4.334, 6.106, -7.7], [-4.318, 12.24, -7.585], [-2.165, 7.658, -7.606], [-4.358, 4.62, -5.448], [-2.179, 9.228, -5.448], [-4.358, 10.772, -5.448], [2.179, 3.076, -5.448], [0.0, 4.62, -5.448], [-2.179, 3.076, -5.448], [-4.358, 6.152, -3.269], [-2.179, 7.684, -3.269], [4.358, 6.152, -3.269], [-6.537, 7.684, -3.269], [0.0, 6.152, -3.269], [2.179, 7.684, -3.269], [-4.358, 4.62, -1.09], [-2.179, 9.228, -1.09], [-4.358, 10.772, -1.09], [2.179, 3.076, -1.09], [0.0, 4.62, -1.09], [-2.179, 3.076, -1.09], [-4.358, 6.152, 1.09], [-2.179, 7.684, 1.09], [4.358, 6.152, 1.09], [-6.537, 7.684, 1.09], [0.0, 6.152, 1.09], [2.179, 7.684, 1.09], [-4.358, 4.62, 3.269], [-2.179, 9.228, 3.269], [-4.358, 10.772, 3.269], [2.179, 3.076, 3.269], [0.0, 4.62, 3.269], [-2.179, 3.076, 3.269], [-4.358, 6.152, 5.448], [-2.179, 7.684, 5.448], [4.358, 6.152, 5.448], [-6.537, 7.684, 5.448], [0.0, 6.152, 5.448], [2.179, 7.684, 5.448], [2.159, 3.118, 7.553], [-4.348, 10.75, 7.588], [-4.349, 4.594, 7.639], [-2.172, 9.212, 7.629], [-0.026, 4.62, 7.664], [-2.171, 3.03, 7.669], [-4.476, 6.169, 9.777], [-6.537, 7.846, 9.767], [-2.207, 7.701, 9.877], [0.011, 6.116, 9.906], [2.188, 7.71, 9.928], [-4.282, 11.975, 9.95], [-4.43, 9.402, 11.606], [-4.857, 5.015, 12.167], [0.133, 1.66, 12.045], [-2.787, 3.09, 12.34], [-0.426, 4.778, 12.302], [-1.204, 8.402, 12.369], [1.814, 3.552, 13.721], [1.01, 6.855, 14.056], [3.877, 5.473, 13.84], [-2.803, 6.277, 14.125], [-2.271, 10.113, 14.609], [-3.819, 3.366, 15.622], [-0.825, 3.295, 15.37], [-7.026, 7.261, 15.651], [-4.203, 8.241, 16.133], [-0.529, 6.067, 16.547], [2.612, 4.716, 16.569], [-3.942, 5.471, 17.687], [-1.799, 8.482, 17.983], [-0.576, 0.956, 17.562], [0.888, 2.884, 17.974], [-7.447, 5.394, 18.888], [-2.962, 1.973, 18.574], [-5.257, 8.245, 19.195], [-0.824, 4.978, 19.355], [2.421, 5.156, 20.246], [0.231, 1.98, 20.669], [-4.921, 4.061, 20.742], [-0.721, 0.352, 23.441], [-2.861, 6.912, 21.105], [1.243, 4.059, 23.542], [-3.811, 9.91, 21.981], [0.312, 7.1, 22.043], [-5.884, 6.988, 22.896], [-2.048, 3.711, 22.542]]}, "structure_relaxed_in_r2scan": {"lattice_angstrom": [[4.358, 6.152, 0.0], [-8.716, 6.152, 0.0], [0.954, -3.531, 42.082]], "species": ["Gd", "Gd", "Gd", "Gd", "Ga", "Sb", "Gd", "Gd", "Ga", "Sb", "Ga", "Gd", "Gd", "Gd", "Gd", "Gd", "Sb", "Sb", "Sb", "Gd", "Sb", "Sb", "Al", "Sb", "Al", "Al", "Ga", "Sb", "Sb", "Ga", "Ga", "Sb", "Sb", "Al", "Sb", "Al", "Sb", "Al", "Ga", "Sb", "Ga", "Sb", "Ga", "Sb", "Sb", "Al", "Sb", "Al", "Sb", "Al", "Ga", "Sb", "Ga", "Sb", "Ga", "Sb", "Sb", "Al", "Sb", "Al", "Sb", "Al", "Ga", "Sb", "Ga", "Sb", "Ga", "Sb", "Al", "Sb", "Sb", "Al", "Sb", "Al", "Ga", "Sb", "Sb", "Ga", "Sb", "Ga", "Gd", "Sb", "Gd", "Al", "Sb", "Al", "Al", "Gd", "Sb", "Gd", "Gd", "Sb", "Gd", "Gd", "Sb", "Sb", "Gd", "Gd", "Gd", "Ga", "Ga", "Gd", "Gd", "Gd", "Gd", "Gd", "Gd", "Gd", "Gd", "Gd", "Gd", "Gd", "Gd", "Gd", "Gd"], "cartesian_positions_angstrom": [[-6.242, 7.355, -17.842], [-0.084, 5.053, -15.892], [-3.416, 10.108, -17.334], [3.142, 6.65, -16.851], [-6.262, 9.717, -16.036], [-2.215, 7.295, -16.406], [-4.183, 4.774, -16.533], [-8.442, 8.076, -14.155], [-6.512, 5.912, -15.277], [-4.493, 11.067, -14.411], [-2.131, 2.987, -15.678], [-0.133, 8.166, -14.232], [-4.47, 7.924, -14.308], [1.803, 4.874, -12.57], [-2.0, 4.814, -12.848], [-6.51, 4.866, -12.424], [2.043, 7.934, -12.117], [-6.329, 7.914, -11.9], [-2.276, 7.882, -12.094], [-0.054, 1.449, -10.258], [-0.092, 4.691, -9.979], [-4.419, 4.806, -10.011], [2.276, 3.256, -9.658], [-4.222, 10.748, -9.872], [-2.448, 3.143, -9.76], [-2.035, 9.089, -9.785], [-0.045, 6.067, -7.683], [-6.526, 7.692, -7.605], [2.124, 7.656, -7.62], [-4.361, 6.101, -7.691], [-4.36, 12.251, -7.594], [-2.184, 7.643, -7.587], [-4.358, 4.62, -5.448], [-2.179, 9.228, -5.448], [-4.358, 10.772, -5.448], [2.179, 3.076, -5.448], [0.0, 4.62, -5.448], [-2.179, 3.076, -5.448], [-4.358, 6.152, -3.269], [-2.179, 7.684, -3.269], [4.358, 6.152, -3.269], [-6.537, 7.684, -3.269], [0.0, 6.152, -3.269], [2.179, 7.684, -3.269], [-4.358, 4.62, -1.09], [-2.179, 9.228, -1.09], [-4.358, 10.772, -1.09], [2.179, 3.076, -1.09], [0.0, 4.62, -1.09], [-2.179, 3.076, -1.09], [-4.358, 6.152, 1.09], [-2.179, 7.684, 1.09], [4.358, 6.152, 1.09], [-6.537, 7.684, 1.09], [0.0, 6.152, 1.09], [2.179, 7.684, 1.09], [-4.358, 4.62, 3.269], [-2.179, 9.228, 3.269], [-4.358, 10.772, 3.269], [2.179, 3.076, 3.269], [0.0, 4.62, 3.269], [-2.179, 3.076, 3.269], [-4.358, 6.152, 5.448], [-2.179, 7.684, 5.448], [4.358, 6.152, 5.448], [-6.537, 7.684, 5.448], [0.0, 6.152, 5.448], [2.179, 7.684, 5.448], [2.176, 3.116, 7.567], [-4.339, 10.764, 7.565], [-4.327, 4.59, 7.617], [-2.165, 9.217, 7.64], [-0.006, 4.631, 7.647], [-2.15, 3.026, 7.676], [-4.441, 6.155, 9.759], [-6.512, 7.792, 9.731], [-2.183, 7.691, 9.865], [0.038, 6.112, 9.911], [2.219, 7.709, 9.915], [-4.274, 11.995, 9.912], [-4.483, 9.39, 11.6], [-4.801, 4.975, 12.134], [0.168, 1.656, 12.068], [-2.73, 3.102, 12.4], [-0.379, 4.767, 12.283], [-1.169, 8.414, 12.347], [1.834, 3.543, 13.719], [1.044, 6.845, 14.104], [3.892, 5.458, 13.823], [-2.766, 6.283, 14.117], [-2.293, 10.125, 14.579], [-3.842, 3.381, 15.611], [-0.821, 3.302, 15.405], [-7.117, 7.182, 15.73], [-4.263, 8.236, 16.063], [-0.579, 6.075, 16.578], [2.627, 4.69, 16.565], [-3.949, 5.5, 17.693], [-1.849, 8.567, 17.924], [-0.646, 0.938, 17.618], [0.853, 2.851, 18.006], [-7.467, 5.407, 18.958], [-3.051, 1.991, 18.59], [-5.242, 8.215, 19.256], [-0.882, 4.971, 19.401], [2.396, 5.136, 20.212], [0.147, 1.94, 20.692], [-4.897, 4.113, 20.772], [-0.752, 0.37, 23.504], [-2.799, 7.001, 21.18], [1.223, 4.099, 23.596], [-3.816, 9.974, 21.983], [0.378, 7.092, 22.016], [-5.89, 7.021, 22.853], [-2.053, 3.73, 22.564]]}}, {"contact_face": "(10-11)", "contact_strains_percent": [-5.0, -5.4], "area_angstrom2": 107.2, "formula": "Al22Ga24Gd42Sb49", "electron_barrier_eV": 0.18, "hole_barrier_eV": 0.67, "interface_energy_J_per_m2": -2.51, "rough_electron_barriers_at_the_semiconductors_upper_and_lower_faces_from_the_field_in_its_middle_eV": [0.1, 0.26], "depth_of_the_deepest_atom_whose_bonding_differs_from_the_bulks_angstrom": 4.5, "k_mesh": [4, 4, 1], "largest_force_eV_per_angstrom": 0.095, "relaxation_settled": true, "thickest_mixed_layer_angstrom": 7.1, "contact_atoms": 42, "contact_atoms_over_3.6_angstrom_from_the_semiconductors": 1, "structure_from_the_learned_potential": {"lattice_angstrom": [[8.716, 6.152, 0.0], [-8.716, 6.152, 0.0], [-3.444, 2.099, 36.766]], "species": ["Ga", "Ga", "Gd", "Sb", "Gd", "Gd", "Gd", "Gd", "Gd", "Gd", "Sb", "Al", "Gd", "Sb", "Gd", "Ga", "Sb", "Gd", "Gd", "Gd", "Sb", "Sb", "Al", "Gd", "Sb", "Gd", "Al", "Sb", "Gd", "Ga", "Al", "Sb", "Sb", "Ga", "Ga", "Sb", "Sb", "Sb", "Ga", "Ga", "Sb", "Al", "Sb", "Al", "Sb", "Al", "Sb", "Al", "Ga", "Sb", "Ga", "Sb", "Ga", "Sb", "Ga", "Sb", "Sb", "Al", "Sb", "Al", "Sb", "Al", "Sb", "Al", "Ga", "Sb", "Ga", "Sb", "Ga", "Sb", "Ga", "Sb", "Sb", "Al", "Sb", "Al", "Sb", "Al", "Sb", "Al", "Ga", "Sb", "Ga", "Sb", "Ga", "Sb", "Ga", "Sb", "Al", "Al", "Sb", "Al", "Sb", "Sb", "Sb", "Al", "Sb", "Sb", "Ga", "Gd", "Gd", "Ga", "Ga", "Sb", "Gd", "Gd", "Gd", "Gd", "Gd", "Gd", "Sb", "Ga", "Al", "Gd", "Sb", "Al", "Sb", "Gd", "Gd", "Gd", "Gd", "Gd", "Gd", "Gd", "Sb", "Gd", "Sb", "Gd", "Gd", "Gd", "Gd", "Gd", "Gd", "Gd", "Gd", "Gd", "Gd"], "cartesian_positions_angstrom": [[5.071, 5.667, -16.139], [-6.52, 5.134, -16.23], [-3.438, 5.213, -15.973], [2.463, 5.132, -15.184], [2.952, 8.227, -15.804], [1.374, 2.078, -15.448], [-0.829, 10.978, -15.693], [-2.178, 1.868, -15.112], [-3.663, 8.873, -15.096], [-0.41, 7.464, -13.966], [-0.771, 4.421, -14.577], [-5.173, 6.634, -13.839], [1.376, 10.839, -13.207], [-1.588, 9.907, -12.821], [4.771, 5.604, -13.069], [3.039, 2.797, -12.84], [2.376, 8.114, -12.56], [-3.459, 4.602, -12.5], [1.606, 5.168, -12.135], [0.321, 1.878, -12.076], [6.153, 7.94, -11.952], [-1.105, 6.162, -11.301], [-5.776, 6.479, -11.244], [-3.31, 8.208, -10.933], [0.47, 11.681, -10.326], [0.249, 8.605, -10.144], [2.37, 2.841, -10.019], [4.217, 4.765, -10.05], [3.958, 7.81, -9.941], [0.133, 4.272, -9.626], [-2.041, 3.193, -9.63], [-4.408, 4.677, -9.564], [-2.038, 7.858, -7.822], [-0.083, 5.908, -7.734], [-8.64, 6.195, -7.683], [2.224, 1.642, -7.61], [6.439, 7.592, -7.614], [1.977, 7.687, -7.633], [4.2, 6.051, -7.592], [-4.249, 6.324, -7.505], [-4.358, 4.62, -5.448], [2.179, 9.228, -5.448], [0.0, 10.772, -5.448], [-2.179, 9.228, -5.448], [0.0, 4.62, -5.448], [-2.179, 3.076, -5.448], [4.358, 4.62, -5.448], [2.179, 3.076, -5.448], [-4.358, 6.152, -3.269], [2.179, 7.684, -3.269], [8.716, 6.152, -3.269], [-2.179, 7.684, -3.269], [0.0, 6.152, -3.269], [6.537, 7.684, -3.269], [4.358, 6.152, -3.269], [-6.537, 7.684, -3.269], [-4.358, 4.62, -1.09], [2.179, 9.228, -1.09], [0.0, 10.772, -1.09], [-2.179, 9.228, -1.09], [0.0, 4.62, -1.09], [-2.179, 3.076, -1.09], [4.358, 4.62, -1.09], [2.179, 3.076, -1.09], [-4.358, 6.152, 1.09], [2.179, 7.684, 1.09], [8.716, 6.152, 1.09], [-2.179, 7.684, 1.09], [0.0, 6.152, 1.09], [6.537, 7.684, 1.09], [4.358, 6.152, 1.09], [-6.537, 7.684, 1.09], [-4.358, 4.62, 3.269], [2.179, 9.228, 3.269], [0.0, 10.772, 3.269], [-2.179, 9.228, 3.269], [0.0, 4.62, 3.269], [-2.179, 3.076, 3.269], [4.358, 4.62, 3.269], [2.179, 3.076, 3.269], [-4.358, 6.152, 5.448], [2.179, 7.684, 5.448], [8.716, 6.152, 5.448], [-2.179, 7.684, 5.448], [0.0, 6.152, 5.448], [6.537, 7.684, 5.448], [4.358, 6.152, 5.448], [-6.537, 7.684, 5.448], [2.195, 3.148, 7.508], [-2.298, 9.144, 7.599], [-0.182, 10.751, 7.615], [2.094, 9.182, 7.633], [-4.363, 4.579, 7.587], [-0.0, 4.685, 7.705], [4.381, 4.795, 7.739], [-2.137, 2.91, 7.796], [2.572, 1.904, 9.843], [-2.061, 7.657, 9.803], [-1.692, 1.478, 9.975], [2.078, 5.021, 10.041], [-7.199, 5.194, 9.951], [4.633, 6.581, 10.023], [-4.244, 5.952, 9.874], [2.355, 8.222, 10.183], [-1.533, 4.618, 10.474], [-2.066, 10.774, 10.469], [-0.13, 7.822, 12.181], [0.507, 1.741, 12.041], [-4.139, 7.563, 12.282], [-4.97, 4.14, 12.145], [-2.418, 2.539, 12.812], [0.808, 4.93, 12.723], [0.224, 11.019, 12.688], [3.597, 6.71, 12.863], [-2.567, 9.926, 13.402], [-1.8, 5.553, 13.498], [1.864, 9.09, 14.27], [6.913, 6.419, 14.863], [-6.709, 6.126, 14.824], [-3.078, 7.338, 15.702], [0.761, 6.369, 15.497], [0.059, 3.066, 15.182], [-4.006, 3.78, 15.259], [-0.646, 9.625, 15.925], [4.003, 6.943, 16.074], [-5.039, 10.194, 15.202], [-1.747, 4.882, 16.951], [-5.965, 8.104, 17.454], [0.104, 3.337, 18.808], [-3.736, 8.561, 19.718], [2.174, 9.112, 17.934], [5.696, 8.413, 18.245], [2.692, 5.512, 18.486], [-0.656, 7.145, 18.617], [-2.796, 11.229, 18.146], [-8.492, 6.141, 18.002], [-4.284, 5.449, 18.651]]}, "structure_relaxed_in_r2scan": {"lattice_angstrom": [[8.716, 6.152, 0.0], [-8.716, 6.152, 0.0], [-3.498, 1.866, 36.848]], "species": ["Ga", "Ga", "Gd", "Sb", "Gd", "Gd", "Gd", "Gd", "Gd", "Gd", "Sb", "Al", "Gd", "Sb", "Gd", "Ga", "Sb", "Gd", "Gd", "Gd", "Sb", "Sb", "Al", "Gd", "Sb", "Gd", "Al", "Sb", "Gd", "Ga", "Al", "Sb", "Sb", "Ga", "Ga", "Sb", "Sb", "Sb", "Ga", "Ga", "Sb", "Al", "Sb", "Al", "Sb", "Al", "Sb", "Al", "Ga", "Sb", "Ga", "Sb", "Ga", "Sb", "Ga", "Sb", "Sb", "Al", "Sb", "Al", "Sb", "Al", "Sb", "Al", "Ga", "Sb", "Ga", "Sb", "Ga", "Sb", "Ga", "Sb", "Sb", "Al", "Sb", "Al", "Sb", "Al", "Sb", "Al", "Ga", "Sb", "Ga", "Sb", "Ga", "Sb", "Ga", "Sb", "Al", "Al", "Sb", "Al", "Sb", "Sb", "Sb", "Al", "Sb", "Sb", "Ga", "Gd", "Gd", "Ga", "Ga", "Sb", "Gd", "Gd", "Gd", "Gd", "Gd", "Gd", "Sb", "Ga", "Al", "Gd", "Sb", "Al", "Sb", "Gd", "Gd", "Gd", "Gd", "Gd", "Gd", "Gd", "Sb", "Gd", "Sb", "Gd", "Gd", "Gd", "Gd", "Gd", "Gd", "Gd", "Gd", "Gd", "Gd"], "cartesian_positions_angstrom": [[5.023, 5.555, -16.213], [-6.544, 5.214, -16.328], [-3.494, 5.295, -16.014], [2.303, 5.227, -15.256], [3.001, 8.328, -15.759], [1.414, 2.111, -15.48], [-0.763, 10.829, -15.787], [-2.168, 1.77, -15.272], [-3.542, 8.8, -15.071], [-0.281, 7.372, -13.964], [-0.824, 4.367, -14.672], [-5.236, 6.596, -13.929], [1.289, 10.854, -13.251], [-1.569, 9.776, -12.76], [4.755, 5.462, -13.079], [3.054, 2.732, -12.811], [2.408, 8.167, -12.511], [-3.449, 4.618, -12.565], [1.647, 5.218, -12.092], [0.255, 1.986, -12.136], [6.075, 7.903, -12.084], [-1.073, 6.151, -11.263], [-5.815, 6.455, -11.321], [-3.32, 8.157, -10.856], [0.448, 11.784, -10.356], [0.223, 8.691, -10.138], [2.312, 2.85, -10.01], [4.198, 4.725, -9.993], [3.97, 7.79, -9.954], [0.119, 4.249, -9.6], [-2.066, 3.18, -9.737], [-4.438, 4.671, -9.577], [-2.026, 7.827, -7.783], [-0.039, 5.912, -7.734], [-8.647, 6.206, -7.686], [2.244, 1.609, -7.605], [6.461, 7.629, -7.634], [2.002, 7.676, -7.613], [4.23, 6.067, -7.579], [-4.222, 6.296, -7.518], [-4.358, 4.62, -5.448], [2.179, 9.228, -5.448], [0.0, 10.772, -5.448], [-2.179, 9.228, -5.448], [0.0, 4.62, -5.448], [-2.179, 3.076, -5.448], [4.358, 4.62, -5.448], [2.179, 3.076, -5.448], [-4.358, 6.152, -3.269], [2.179, 7.684, -3.269], [8.716, 6.152, -3.269], [-2.179, 7.684, -3.269], [0.0, 6.152, -3.269], [6.537, 7.684, -3.269], [4.358, 6.152, -3.269], [-6.537, 7.684, -3.269], [-4.358, 4.62, -1.09], [2.179, 9.228, -1.09], [0.0, 10.772, -1.09], [-2.179, 9.228, -1.09], [0.0, 4.62, -1.09], [-2.179, 3.076, -1.09], [4.358, 4.62, -1.09], [2.179, 3.076, -1.09], [-4.358, 6.152, 1.09], [2.179, 7.684, 1.09], [8.716, 6.152, 1.09], [-2.179, 7.684, 1.09], [0.0, 6.152, 1.09], [6.537, 7.684, 1.09], [4.358, 6.152, 1.09], [-6.537, 7.684, 1.09], [-4.358, 4.62, 3.269], [2.179, 9.228, 3.269], [0.0, 10.772, 3.269], [-2.179, 9.228, 3.269], [0.0, 4.62, 3.269], [-2.179, 3.076, 3.269], [4.358, 4.62, 3.269], [2.179, 3.076, 3.269], [-4.358, 6.152, 5.448], [2.179, 7.684, 5.448], [8.716, 6.152, 5.448], [-2.179, 7.684, 5.448], [0.0, 6.152, 5.448], [6.537, 7.684, 5.448], [4.358, 6.152, 5.448], [-6.537, 7.684, 5.448], [2.213, 3.144, 7.514], [-2.255, 9.17, 7.596], [-0.121, 10.755, 7.605], [2.159, 9.187, 7.634], [-4.314, 4.558, 7.561], [0.044, 4.702, 7.701], [4.403, 4.799, 7.732], [-2.09, 2.924, 7.791], [2.534, 1.847, 9.816], [-2.013, 7.673, 9.769], [-1.623, 1.512, 9.988], [2.136, 4.94, 10.13], [-7.241, 5.143, 10.083], [4.668, 6.62, 9.926], [-4.269, 5.949, 9.804], [2.348, 8.192, 10.163], [-1.507, 4.645, 10.49], [-2.052, 10.791, 10.495], [-0.148, 7.84, 12.194], [0.527, 1.805, 12.121], [-4.094, 7.549, 12.205], [-4.906, 4.166, 12.145], [-2.387, 2.615, 12.905], [0.84, 4.929, 12.816], [0.141, 11.015, 12.807], [3.693, 6.791, 12.801], [-2.631, 9.975, 13.468], [-1.832, 5.548, 13.487], [1.874, 9.095, 14.216], [6.948, 6.457, 14.925], [-6.644, 6.172, 14.786], [-3.084, 7.436, 15.673], [0.63, 6.437, 15.613], [-0.172, 3.161, 15.235], [-4.052, 3.783, 15.375], [-0.538, 9.722, 15.899], [3.96, 6.764, 16.0], [-5.561, 10.138, 14.662], [-1.84, 4.981, 17.211], [-5.973, 8.205, 17.38], [0.092, 3.268, 18.855], [-3.987, 8.684, 19.906], [2.193, 8.948, 17.974], [5.663, 8.286, 18.226], [2.661, 5.423, 18.453], [-0.834, 7.558, 18.602], [-2.809, 10.954, 18.095], [-8.423, 6.044, 18.057], [-4.525, 5.438, 18.622]]}}, {"contact_face": "(0001)", "contact_strains_percent": [-3.2, -5.0], "area_angstrom2": 107.2, "formula": "Al24Ga28Gd50Sb54", "electron_barrier_eV": 0.32, "hole_barrier_eV": 0.53, "interface_energy_J_per_m2": -2.09, "rough_electron_barriers_at_the_semiconductors_upper_and_lower_faces_from_the_field_in_its_middle_eV": [0.59, 0.04], "depth_of_the_deepest_atom_whose_bonding_differs_from_the_bulks_angstrom": 4.3, "k_mesh": [4, 2, 1], "largest_force_eV_per_angstrom": 0.068, "relaxation_settled": true, "thickest_mixed_layer_angstrom": 5.1, "contact_atoms": 50, "contact_atoms_over_3.6_angstrom_from_the_semiconductors": 10, "structure_from_the_learned_potential": {"lattice_angstrom": [[0.0, 6.152, 0.0], [-17.433, 0.0, 0.0], [6.941, 1.016, 42.773]], "species": ["Gd", "Gd", "Gd", "Gd", "Gd", "Gd", "Gd", "Gd", "Gd", "Gd", "Sb", "Ga", "Ga", "Ga", "Ga", "Gd", "Gd", "Gd", "Gd", "Gd", "Gd", "Gd", "Gd", "Sb", "Sb", "Sb", "Sb", "Gd", "Sb", "Sb", "Sb", "Sb", "Al", "Al", "Al", "Al", "Ga", "Ga", "Ga", "Sb", "Ga", "Sb", "Sb", "Sb", "Sb", "Al", "Sb", "Al", "Sb", "Al", "Sb", "Al", "Ga", "Sb", "Ga", "Sb", "Ga", "Sb", "Ga", "Sb", "Sb", "Al", "Sb", "Al", "Sb", "Al", "Sb", "Al", "Ga", "Sb", "Ga", "Sb", "Ga", "Sb", "Ga", "Sb", "Sb", "Al", "Sb", "Al", "Sb", "Al", "Sb", "Al", "Ga", "Sb", "Ga", "Sb", "Ga", "Sb", "Ga", "Sb", "Al", "Sb", "Sb", "Al", "Sb", "Sb", "Al", "Al", "Sb", "Ga", "Ga", "Ga", "Sb", "Sb", "Ga", "Sb", "Al", "Sb", "Al", "Sb", "Al", "Gd", "Al", "Gd", "Sb", "Sb", "Sb", "Ga", "Sb", "Gd", "Gd", "Gd", "Gd", "Gd", "Gd", "Gd", "Gd", "Gd", "Sb", "Sb", "Ga", "Sb", "Ga", "Ga", "Gd", "Gd", "Gd", "Gd", "Gd", "Gd", "Gd", "Gd", "Gd", "Gd", "Gd", "Gd", "Gd", "Gd", "Gd", "Gd", "Gd", "Gd", "Gd", "Gd"], "cartesian_positions_angstrom": [[-0.444, 0.122, -17.632], [-4.021, 0.152, -17.558], [-12.656, 3.332, -17.366], [-9.267, 3.369, -17.313], [-16.037, 3.168, -17.233], [-5.835, 3.188, -17.021], [-7.202, 0.076, -16.688], [-14.724, 0.058, -16.587], [-10.91, 0.097, -16.365], [-2.202, 3.243, -16.648], [-2.183, 0.079, -15.234], [-13.031, 4.879, -14.693], [-8.73, 4.895, -14.665], [-17.258, 4.73, -14.876], [-4.521, 4.718, -14.787], [-8.71, 1.916, -14.146], [-13.09, 1.901, -14.092], [-17.298, 1.76, -14.119], [-4.438, 1.744, -14.01], [-10.92, 4.81, -12.557], [-6.549, 4.858, -12.567], [-15.194, 4.848, -12.588], [-2.221, 4.782, -12.512], [-10.864, 1.706, -12.064], [-15.23, 1.728, -11.992], [-6.693, 1.738, -11.954], [-2.024, 1.708, -11.967], [-4.346, 1.392, -10.13], [-8.823, 4.818, -10.016], [-17.309, 4.825, -10.024], [-13.064, 4.728, -10.008], [-4.362, 4.521, -9.93], [-10.943, 3.06, -9.771], [-15.19, 3.09, -9.732], [-6.859, 3.141, -9.656], [-1.824, 3.115, -9.678], [-13.066, 6.1, -7.709], [-8.795, 6.106, -7.684], [-17.348, 6.108, -7.685], [-10.918, 1.536, -7.614], [-4.344, 6.038, -7.602], [-15.219, 1.53, -7.602], [-6.572, 1.471, -7.59], [-2.129, 1.483, -7.589], [-13.075, 4.62, -5.448], [-15.254, 3.076, -5.448], [-8.716, 4.62, -5.448], [-10.896, 3.076, -5.448], [-4.358, 4.62, -5.448], [-6.537, 3.076, -5.448], [0.0, 4.62, -5.448], [-2.179, 3.076, -5.448], [-13.075, 0.0, -3.269], [-15.254, 1.532, -3.269], [-8.716, 0.0, -3.269], [-10.896, 1.532, -3.269], [-4.358, 0.0, -3.269], [-6.537, 1.532, -3.269], [0.0, 0.0, -3.269], [-2.179, 1.532, -3.269], [-13.075, 4.62, -1.09], [-15.254, 3.076, -1.09], [-8.716, 4.62, -1.09], [-10.896, 3.076, -1.09], [-4.358, 4.62, -1.09], [-6.537, 3.076, -1.09], [0.0, 4.62, -1.09], [-2.179, 3.076, -1.09], [-13.075, 0.0, 1.09], [-15.254, 1.532, 1.09], [-8.716, 0.0, 1.09], [-10.896, 1.532, 1.09], [-4.358, 0.0, 1.09], [-6.537, 1.532, 1.09], [0.0, 0.0, 1.09], [-2.179, 1.532, 1.09], [-13.075, 4.62, 3.269], [-15.254, 3.076, 3.269], [-8.716, 4.62, 3.269], [-10.896, 3.076, 3.269], [-4.358, 4.62, 3.269], [-6.537, 3.076, 3.269], [0.0, 4.62, 3.269], [-2.179, 3.076, 3.269], [-13.075, 0.0, 5.448], [-15.254, 1.532, 5.448], [-8.716, 0.0, 5.448], [-10.896, 1.532, 5.448], [-4.358, 0.0, 5.448], [-6.537, 1.532, 5.448], [0.0, 0.0, 5.448], [-2.179, 1.532, 5.448], [-2.17, 3.137, 7.577], [-8.69, 4.604, 7.553], [-13.1, 4.67, 7.609], [-10.906, 3.153, 7.569], [-4.445, 4.513, 7.568], [-17.367, 4.575, 7.635], [-6.594, 2.931, 7.74], [-15.227, 2.974, 7.754], [-2.158, 1.334, 9.534], [-4.438, -0.09, 9.693], [-8.814, 6.122, 9.701], [-13.076, 0.207, 9.717], [-10.853, 1.895, 9.915], [-6.567, 1.505, 10.093], [0.071, 5.989, 9.902], [-15.292, 1.606, 10.142], [-9.87, 4.405, 11.237], [-12.606, 4.319, 11.359], [-1.343, 4.911, 11.762], [-4.032, 4.358, 11.852], [-2.42, 1.942, 12.03], [-8.676, 1.589, 12.414], [-6.517, 2.815, 14.892], [-14.435, 2.532, 13.204], [-8.273, 4.717, 13.422], [-14.366, 5.618, 13.589], [-17.659, 2.867, 13.524], [-2.7, 6.112, 13.68], [-11.364, 2.049, 13.776], [-17.259, 5.905, 14.17], [-11.32, 5.168, 14.153], [-5.581, 5.998, 14.139], [-3.404, 2.909, 14.672], [-8.393, 5.714, 16.4], [-2.809, 5.946, 16.636], [-14.173, 5.588, 16.6], [-17.532, 2.692, 16.628], [-11.313, 2.311, 16.726], [-8.146, 2.593, 17.134], [-17.242, 5.748, 17.335], [-3.031, 2.63, 17.52], [-14.431, 2.585, 17.111], [-5.478, 1.025, 17.208], [-11.217, 5.367, 17.264], [-5.595, 4.182, 18.124], [-2.032, 4.282, 19.579], [-9.315, 4.052, 19.55], [-12.71, 4.041, 19.637], [-16.075, 4.037, 19.713], [-7.323, 1.028, 19.765], [-4.102, 1.243, 20.005], [-0.79, 1.22, 19.911], [-10.874, 0.838, 19.844], [-14.589, 0.921, 19.775], [-5.738, 1.509, 23.276], [-4.044, 4.646, 22.291], [-9.051, 1.839, 22.612], [-7.395, 4.765, 22.305], [-12.735, 1.978, 22.453], [-10.945, 4.904, 22.668], [-16.342, 2.033, 22.63], [-14.398, 4.991, 22.755], [-2.343, 1.724, 23.145], [-0.461, 5.07, 22.634]]}, "structure_relaxed_in_r2scan": {"lattice_angstrom": [[0.0, 6.152, 0.0], [-17.433, 0.0, 0.0], [6.927, 0.843, 42.762]], "species": ["Gd", "Gd", "Gd", "Gd", "Gd", "Gd", "Gd", "Gd", "Gd", "Gd", "Sb", "Ga", "Ga", "Ga", "Ga", "Gd", "Gd", "Gd", "Gd", "Gd", "Gd", "Gd", "Gd", "Sb", "Sb", "Sb", "Sb", "Gd", "Sb", "Sb", "Sb", "Sb", "Al", "Al", "Al", "Al", "Ga", "Ga", "Ga", "Sb", "Ga", "Sb", "Sb", "Sb", "Sb", "Al", "Sb", "Al", "Sb", "Al", "Sb", "Al", "Ga", "Sb", "Ga", "Sb", "Ga", "Sb", "Ga", "Sb", "Sb", "Al", "Sb", "Al", "Sb", "Al", "Sb", "Al", "Ga", "Sb", "Ga", "Sb", "Ga", "Sb", "Ga", "Sb", "Sb", "Al", "Sb", "Al", "Sb", "Al", "Sb", "Al", "Ga", "Sb", "Ga", "Sb", "Ga", "Sb", "Ga", "Sb", "Al", "Sb", "Sb", "Al", "Sb", "Sb", "Al", "Al", "Sb", "Ga", "Ga", "Ga", "Sb", "Sb", "Ga", "Sb", "Al", "Sb", "Al", "Sb", "Al", "Gd", "Al", "Gd", "Sb", "Sb", "Sb", "Ga", "Sb", "Gd", "Gd", "Gd", "Gd", "Gd", "Gd", "Gd", "Gd", "Gd", "Sb", "Sb", "Ga", "Sb", "Ga", "Ga", "Gd", "Gd", "Gd", "Gd", "Gd", "Gd", "Gd", "Gd", "Gd", "Gd", "Gd", "Gd", "Gd", "Gd", "Gd", "Gd", "Gd", "Gd", "Gd", "Gd"], "cartesian_positions_angstrom": [[-0.388, 0.198, -17.675], [-4.045, 0.242, -17.608], [-12.663, 3.229, -17.32], [-9.193, 3.251, -17.251], [-16.077, 3.218, -17.251], [-5.768, 3.255, -17.028], [-7.22, 0.048, -16.701], [-14.624, 0.02, -16.79], [-10.915, 0.008, -16.728], [-2.205, 3.28, -16.614], [-2.174, 0.139, -15.266], [-12.944, 4.943, -14.703], [-8.88, 4.947, -14.635], [-17.23, 4.818, -14.863], [-4.52, 4.816, -14.768], [-8.84, 1.904, -14.222], [-12.989, 1.906, -14.223], [-17.254, 1.829, -14.171], [-4.464, 1.833, -14.06], [-10.943, 4.864, -12.435], [-6.653, 4.845, -12.589], [-15.106, 4.884, -12.56], [-2.172, 4.782, -12.541], [-10.914, 1.761, -12.015], [-15.121, 1.767, -12.042], [-6.77, 1.721, -12.01], [-2.003, 1.698, -12.017], [-4.368, 1.372, -10.2], [-8.827, 4.814, -9.971], [-17.309, 4.801, -10.02], [-13.08, 4.713, -9.938], [-4.372, 4.49, -10.019], [-10.943, 3.066, -9.724], [-15.202, 3.058, -9.747], [-6.874, 3.104, -9.704], [-1.836, 3.093, -9.705], [-13.081, 6.107, -7.681], [-8.777, 6.117, -7.662], [-17.369, 6.098, -7.689], [-10.921, 1.518, -7.59], [-4.359, 6.008, -7.641], [-15.237, 1.52, -7.598], [-6.566, 1.486, -7.597], [-2.146, 1.484, -7.603], [-13.075, 4.62, -5.448], [-15.254, 3.076, -5.448], [-8.716, 4.62, -5.448], [-10.896, 3.076, -5.448], [-4.358, 4.62, -5.448], [-6.537, 3.076, -5.448], [0.0, 4.62, -5.448], [-2.179, 3.076, -5.448], [-13.075, 0.0, -3.269], [-15.254, 1.532, -3.269], [-8.716, 0.0, -3.269], [-10.896, 1.532, -3.269], [-4.358, 0.0, -3.269], [-6.537, 1.532, -3.269], [0.0, 0.0, -3.269], [-2.179, 1.532, -3.269], [-13.075, 4.62, -1.09], [-15.254, 3.076, -1.09], [-8.716, 4.62, -1.09], [-10.896, 3.076, -1.09], [-4.358, 4.62, -1.09], [-6.537, 3.076, -1.09], [0.0, 4.62, -1.09], [-2.179, 3.076, -1.09], [-13.075, 0.0, 1.09], [-15.254, 1.532, 1.09], [-8.716, 0.0, 1.09], [-10.896, 1.532, 1.09], [-4.358, 0.0, 1.09], [-6.537, 1.532, 1.09], [0.0, 0.0, 1.09], [-2.179, 1.532, 1.09], [-13.075, 4.62, 3.269], [-15.254, 3.076, 3.269], [-8.716, 4.62, 3.269], [-10.896, 3.076, 3.269], [-4.358, 4.62, 3.269], [-6.537, 3.076, 3.269], [0.0, 4.62, 3.269], [-2.179, 3.076, 3.269], [-13.075, 0.0, 5.448], [-15.254, 1.532, 5.448], [-8.716, 0.0, 5.448], [-10.896, 1.532, 5.448], [-4.358, 0.0, 5.448], [-6.537, 1.532, 5.448], [0.0, 0.0, 5.448], [-2.179, 1.532, 5.448], [-2.149, 3.134, 7.582], [-8.685, 4.602, 7.54], [-13.094, 4.679, 7.616], [-10.899, 3.147, 7.59], [-4.426, 4.509, 7.555], [-17.351, 4.584, 7.629], [-6.582, 2.924, 7.731], [-15.222, 2.964, 7.773], [-2.132, 1.326, 9.53], [-4.392, -0.103, 9.678], [-8.774, 6.069, 9.723], [-13.067, 0.2, 9.752], [-10.771, 1.859, 9.932], [-6.551, 1.466, 10.037], [0.084, 5.957, 9.927], [-15.296, 1.61, 10.176], [-9.866, 4.347, 11.203], [-12.616, 4.264, 11.364], [-1.354, 4.857, 11.777], [-4.032, 4.329, 11.854], [-2.373, 1.976, 12.027], [-8.529, 1.565, 12.496], [-6.55, 2.486, 15.098], [-14.369, 2.503, 13.388], [-8.341, 4.682, 13.409], [-14.364, 5.582, 13.546], [-17.641, 2.878, 13.538], [-2.776, 6.101, 13.644], [-11.241, 1.967, 13.924], [-17.277, 5.891, 14.152], [-11.315, 5.121, 14.153], [-5.625, 5.69, 14.331], [-3.421, 2.779, 14.739], [-8.509, 6.207, 16.261], [-2.768, 5.724, 16.737], [-14.129, 5.643, 16.609], [-17.552, 2.636, 16.652], [-11.395, 2.423, 16.866], [-8.371, 3.08, 17.047], [-17.178, 5.712, 17.263], [-2.953, 2.536, 17.572], [-14.453, 2.617, 17.043], [-5.428, 0.927, 17.115], [-11.23, 5.453, 17.396], [-5.633, 4.116, 18.117], [-2.162, 4.119, 19.912], [-9.306, 4.176, 19.73], [-12.735, 4.126, 19.706], [-16.162, 4.035, 19.724], [-7.432, 1.172, 19.588], [-4.123, 1.069, 19.884], [-0.79, 1.103, 19.848], [-10.936, 0.939, 19.899], [-14.598, 0.939, 19.785], [-5.775, 1.999, 22.861], [-4.02, 5.047, 22.718], [-9.071, 1.976, 22.531], [-7.38, 5.152, 22.535], [-12.754, 2.086, 22.532], [-10.981, 4.96, 22.669], [-16.379, 2.068, 22.593], [-14.418, 4.996, 22.726], [-2.319, 1.945, 22.934], [-0.466, 5.183, 22.75]]}}], "notes_on_the_results": {"known_limit": "Where our DFT code holds a lanthanide's 4f shell in the core, it uses pslibrary's PAW files with an added f projector. That projector was set by agreement with VASP, so a repeat in VASP isn't wholly independent. ", "notes": ["the chemical potentials given are in the middle of the range that the two crystals allow; the search could add or remove atoms at those, as if from a reservoir, and the interface energy includes what that gained; had the two crystals been their only source, with pure elements left over, the same cells would give about −2.2 J/m², or less if those elements reacted in turn", "at electron barriers under 0.15 eV the Fermi level is inside r²SCAN's own conduction band, whose electrons may hold the barrier up", "in all of its cells the two crystals have mixed, so the interface isn't abrupt: the barrier there is that of the mixed layer found, and not of the contact's own crystal and face, and the interface energy includes the heat of that reaction, as far as this thin cell and short search let it go", "in cell 2 the thin contact has sheared, changed its structure or lost its order, as most atoms in its middle have left its crystal's sites, and the interface energy includes what that gained"]}, "run_times": ["structure search with the learned potential PET-MAD, 3 runs (115 to 156 atoms): 541 to 826 s each on 16 vCPUs (AMD EPYC).", "r²SCAN relaxation in our DFT code, 3 runs (115 to 156 atoms): 488 to 2,717 s each on 16 vCPUs (AMD EPYC).", "r²SCAN single point in our DFT code (115 atoms): 1,257 s on 16 vCPUs (AMD EPYC).", "r²SCAN single point in our DFT code, 2 runs (137 to 156 atoms): 272 to 471 s each on 60 vCPUs (AMD EPYC)."]}